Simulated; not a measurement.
{"material": "amorphous Sn₅₇In₂₂Zn₁₁Ga₁₀ oxide", "nominal_atomic_percent": {"Ga": 3.66, "In": 8.06, "O": 63.37, "Sn": 20.88, "Zn": 4.03}, "how_its_cells_were_made": "The learned potential PET-MAD-S 1.6 cooled 6 melts of about 101 atoms (starting temperature 3500 to 3600 K) at 76 to 80 K/ps, with its pressure corrected to DFT's, to 45% of their starting temperature, and then to 300 K in a few ps. VASP, in r²SCAN+rVV10 without spin, then relaxed each glass's atoms and volume at 0 K. Springs kept the hot anions from pairing. So fast a quench leaves more disorder than a real glass has, and the composition may really crystallise or unmix.", "cell": "Number 6 of 6. One cell's values scatter about the glass's.", "atoms_in_the_cell": {"Ga": 4, "In": 8, "O": 64, "Sn": 21, "Zn": 4}, "structure": {"method": "A learned potential's quench, last relaxed in r²SCAN+rVV10 by our DFT code.", "cubic_cell_side_angstrom": 10.745, "positions_angstrom": {"Ga": [[7.5, 6.8, 3.05], [4.46, 9.41, 6.99], [9.58, 8.8, 3.3], [8.45, 6.91, 0.29]], "In": [[6.58, 10.03, 3.83], [7.19, 7.47, 6.1], [7.47, 0.87, 1.17], [10.3, 5.38, 4.61], [4.33, 2.02, 1.45], [1.51, 7.28, 2.54], [6.61, 3.96, 3.91], [1.62, 10.47, 9.09]], "O": [[5.34, 0.26, 7.49], [5.45, 8.41, 2.74], [10.3, 3.11, 2.19], [1.21, 8.32, 9.63], [0.51, 0.78, 6.28], [3.42, 4.23, 7.67], [8.45, 7.88, 1.86], [8.58, 10.65, 2.8], [7.87, 8.41, 4.28], [6.01, 8.42, 7.88], [3.77, 5.88, 5.67], [2.9, 10.55, 3.32], [0.51, 0.77, 3.58], [3.4, 3.97, 0.32], [5.72, 9.74, 10.31], [0.77, 3.4, 10.54], [0.68, 3.09, 8.11], [1.07, 4.81, 6.02], [8.05, 2.73, 0.26], [4.76, 3.58, 4.77], [1.49, 5.99, 0.91], [2.5, 8.02, 4.24], [6.21, 6.19, 4.29], [8.64, 8.61, 7.34], [2.9, 1.56, 8.99], [5.67, 0.3, 2.11], [9.41, 8.18, 10.0], [3.89, 5.9, 2.7], [2.54, 2.52, 5.2], [9.98, 3.15, 5.03], [8.38, 10.45, 10.53], [10.4, 9.35, 5.05], [3.06, 10.3, 6.06], [1.59, 5.45, 9.05], [3.6, 6.94, 8.39], [6.27, 5.72, 7.31], [5.7, 0.84, 4.9], [7.12, 3.38, 5.89], [10.44, 7.1, 3.5], [0.67, 0.31, 0.12], [8.55, 3.6, 8.5], [5.79, 4.81, 9.91], [7.13, 7.38, 9.86], [3.48, 9.63, 8.67], [8.7, 6.07, 5.79], [8.47, 5.1, 3.35], [3.49, 0.25, 0.55], [9.38, 5.27, 0.23], [2.35, 2.25, 2.06], [2.81, 8.44, 1.12], [7.96, 0.38, 7.85], [8.41, 0.76, 5.32], [10.61, 9.9, 8.22], [1.42, 4.91, 3.37], [6.97, 5.73, 1.45], [5.28, 8.56, 5.46], [0.34, 9.25, 2.12], [1.12, 7.59, 6.85], [9.71, 5.98, 8.26], [7.82, 2.48, 2.88], [5.67, 1.79, 10.41], [4.52, 6.88, 0.03], [5.77, 2.74, 7.87], [5.54, 3.55, 2.07]], "Sn": [[10.3, 4.43, 9.28], [4.99, 5.23, 1.12], [1.58, 9.88, 4.82], [1.38, 3.98, 1.61], [9.49, 1.65, 3.73], [7.55, 9.29, 9.12], [2.43, 3.47, 9.28], [4.58, 0.45, 9.35], [1.57, 0.31, 1.89], [6.77, 1.41, 6.52], [10.47, 7.83, 8.27], [9.56, 10.45, 6.63], [2.52, 7.05, 10.26], [4.4, 7.22, 4.17], [5.52, 6.69, 8.96], [5.1, 4.25, 6.58], [4.58, 9.38, 1.24], [2.28, 6.01, 7.1], [8.61, 4.05, 1.65], [0.86, 2.74, 6.15], [6.85, 3.2, 9.5]], "Zn": [[2.96, 4.31, 4.36], [10.1, 9.61, 0.37], [3.77, 1.09, 4.92], [8.3, 4.71, 6.96]]}}, "density": {"method": "The volume that VASP's r²SCAN+rVV10 gave after the learned potential's quench.", "known_error": "It was 4% from the measured density (root mean square) in 45 oxide glasses and dense films.", "g_per_cm3": 6.66}, "thermal_conductivity": {"method": "Calculated by the harmonic theory of Allen and Feldman, in r²SCAN+rVV10 without spin, by our plane-wave PAW DFT code. That relaxed the cell's atoms again at its volume, to 0.003 eV/Å, and found its force constants by perturbation theory, at 500 eV and Γ. They were interpolated to 4×4×4 wavevectors, with the long-ranged forces of the Born charges. A mode's diffusivity sums its couplings to the others by the heat flux, and we gave that sum's delta function a Gaussian's standard deviation of 1.1 meV, which is four spacings of the lower half of the modes. The modes have Bose–Einstein statistics, and the structure is frozen at every temperature. Anharmonicity, the long free paths of sound waves, any electrons' heat and a film's interfaces are left out.", "known_error": "It usually reads low, and it failed its check on films. For about 55 bulk oxide glasses at room temperature, it gave a median 0.8 of the measured value, and 0.65 to 1.1 for eight in ten. About a quarter of those were measured as diffusivities, which we multiplied by our own heat capacities. For 19 oxide and nitride films the median was 0.8 too, but that range was 0.5 to 1.6, and it predicted the changes between one laboratory's films no better than assuming none. In–Zn and In–Ga–Zn oxides read 0.45 to 0.75, and no oxide of Hf or Zr could be checked. Other temperatures are nearly unchecked, and the cold values can be much lower still, as Si₃N₄'s was at 100 K.", "at_300_k_w_per_m_k": 0.86, "along_x_y_and_z_at_300_k_w_per_m_k": [0.93, 0.779, 0.871], "by_temperature_w_per_m_k": {"100 K": 0.455, "150 K": 0.615, "200 K": 0.727, "250 K": 0.805, "300 K": 0.86, "400 K": 0.927, "500 K": 0.963, "600 K": 0.984}}, "dielectric_response": {"method": "Perturbation theory in r²SCAN+rVV10 by our DFT code, on a shifted 2×2×2 mesh, with the ions' part from the harmonic modes at Γ. One soft mode can dominate that part in a cell.", "known_error": "These weren't themselves checked against measurements. In 356 oxide cells both constants were a median 2% above those of a method in VASP, whose static constant erred by about 25% against measured oxides. That one was 1.6 to 1.8 times too high for five of nine films with much La or Zr, and only 0.4 to 0.6 of the four highest measured constants, those of Nb₂O₅, SrTa₂O₆, LaLuO₃ and a bismuth borate.", "electronic_dielectric_constant": 4.39, "static_dielectric_constant": 16.3, "mean_born_charges_e": {"Ga": 3.23, "In": 3.4, "O": -2.11, "Sn": 4.1, "Zn": 2.2}}, "run_times": ["r²SCAN+rVV10 relaxation, perturbation theory with a field and Allen–Feldman sums in our DFT code (101 atoms): 816 s on 16 vCPUs (AMD EPYC)."]}